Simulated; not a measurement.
{"formula": "YCu", "space_group": "Pm-3m", "property": "relaxed structure and ground state", "method": {"name": "rVV10", "program": "VASP 6.6.1", "in_general": "The crystal is relaxed with density functional theory in VASP, a plane-wave PAW code, using rVV10, a nonlocal van der Waals functional, with spin. DFT starts from a learned potential's guess (PET-MAD or PET-OMat) where that lies near the starting structure, and from the starting structure too where the guess goes far. A few collinear magnetic orders are tried wherever a moment survives, and the relaxation keeps the starting symmetry unless such an order lowers it. All this is at 0 K, for perfectly ordered crystals, without zero-point energy, spin–orbit coupling or a Hubbard U. VASP gives the energies, forces and stresses, and our own optimiser moves the atoms and the cell, with the stress corrected for the finite cutoff."}, "structure": {"cell": {"a": 3.49}, "sites": [["Y", "1a", 0, 0, 0], ["Cu", "1b", 0.5, 0.5, 0.5]], "relaxed_in": "rVV10", "starting_structure": "a calculated one from the Materials Project", "before_relaxation": {"space_group": "Pm-3m", "cell": {"a": 3.458}, "sites": [["Y", "1a", 0, 0, 0], ["Cu", "1b", 0.5, 0.5, 0.5]]}}, "values": {"volume_Å3_per_atom": 21.25, "density_g_per_cm3": 5.96, "formation_energy_eV_per_atom": -0.277, "band_gap_eV": 0.0, "magnetic_order": "none"}, "notes_on_the_results": {"notes": ["Relaxed YCu: space group Pm-3m, 2 atoms in the primitive cell, 21.25 Å³ per atom, 5.96 g/cm³", "Neighbours: Y has 8 Cu at 3.02 Å and 6 Y at 3.49 Å. Cu has 8 Y at 3.02 Å and 6 Cu at 3.49 Å.", "Formation energy: −0.277 eV per atom, from hcp Y (space group P6_3/mmc) and fcc Cu (space group Fm-3m).", "Magnetism: no moments. No lower state came from starting with parallel spins.", "Band gap (rVV10): none, so it is a metal. The density of states at the Fermi level, averaged over about 0.1 eV, is 0.58 per eV per atom."]}, "run_times": {"this_calculation": ["VASP, rVV10 single point, 3 runs (2 atoms, light settings): from 15 s (108 k-points, spin-polarised) to 34 s (11×11×11 k-mesh) on 16 vCPUs, summing to 83 s.", "The learned potential PET-OMat, finite-difference Hessian to precondition DFT's relaxation, 2 runs (2 atoms): 9 s each on 4 vCPUs (AMD EPYC).", "VASP, rVV10 relaxation, 2 runs (2 atoms): 51 s (1,024 k-points, 2 steps) and 82 s (2,916 k-points, 3 steps) on 16 vCPUs (AMD EPYC).", "VASP, rVV10 single point with band energies (2 atoms, 11×11×11 k-mesh, bands at 118 k-points): 36 s on 16 vCPUs (AMD EPYC).", "Together these used 68 vCPU-minutes."]}}